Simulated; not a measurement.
{"formula": "RbBr", "space_group": "Fm-3m", "property": "the electronic and static permittivities, Born charges and optical vibrations at Γ", "method": {"name": "the dielectric response, starting from the crystal as relaxed in r²SCAN", "program": "our DFT code", "run_in": "r²SCAN", "as_run": ["Our DFT code calculated the response to a field and the vibrations at Γ by perturbation theory in r²SCAN, for the relaxed crystal."], "by_quantity": ["birefringence: r²SCAN, of the electrons alone, at long wavelengths; in size", "refractive index: r²SCAN, of the electrons alone, at long wavelengths"], "in_general": "Perturbation theory gives the electronic permittivity and, except in most magnets, the Born charges. Where it can't take the ground state's functional, another stands in. Harmonic vibrations give the ions' part. Against measurements, r²SCAN's electronic permittivity was typically 5% off (HSE06's 2%), at worst 31% high or 66% low, and the top frequency 3%. Across 120 crystals, r²SCAN's static permittivity was typically 4% off below 20, and 21% above. Our DFT code gives the electrons' response and force constants. A repeat uses VASP. Our own scripts take slopes where runs give only forces or Berry phases, impose symmetry and sum rules, find the modes, and apply Gonze and Lee's formulas."}, "notes": ["Our DFT code calculated the response to a field and the vibrations at Γ by perturbation theory in r²SCAN, for the relaxed crystal."], "structure": {"cell": {"a": 6.926}, "sites": [["Rb", "4a", 0, 0, 0], ["Br", "4b", 0.5, 0.5, 0.5]], "relaxed_in": "r²SCAN", "starting_structure": "a measured one from the Crystallography Open Database"}, "values": {"electronic_permittivity": 2.41, "static_permittivity": 4.8, "refractive_index": 1.551, "birefringence": 0, "lowest_optical_vibration_at_Γ_in_cm⁻¹": 88, "highest_vibration_at_Γ_without_the_longitudinal_shift_in_cm⁻¹": 88, "highest_vibration_at_Γ_with_the_longitudinal_shift_in_cm⁻¹": 124}, "notes_on_the_results": {"notes": ["Electronic permittivity ε∞, with the ions held: 2.41. Well below the gap and above the vibrations, the mean gives a refractive index of 1.551.", "Born charges in e, as means over directions: Rb +1.14, Br −1.14.", "Static permittivity, with the ions free and the cell held: 4.80. The ions' part comes from the vibration at 88 cm⁻¹, whose kinetic energy is 52% Br and 48% Rb.", "Optical vibrations at Γ, without the longitudinal shift, in cm⁻¹: 88* (×3). Those marked * are infrared-active. With the field that a long polar wave brings, the highest frequency in any direction is 124 cm⁻¹."]}, "run_times": {"this_calculation": ["Our DFT code, r²SCAN DFPT Γ-point phonons, permittivity and Born charges with their ground state (2 atoms, 5×5×5 k-mesh, 6×6×6 k-mesh for the field's response in a reduced basis): 24 s on 4 vCPUs (Intel Xeon)."]}}